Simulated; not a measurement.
{"fragment": "Al(acac)Cl", "formula": "AlC5H7O2Cl", "abbreviations": {"acac": "acetylacetonate, C5H7O2"}, "face": "IrAl(110)", "about": "Part of a network of reactions for the thermal atomic layer deposition of IrAl on itself. The slab was cut from the crystal at rev-vdW-DF2's lattice (a = 3.006 Å), and is 6.5 Å thick, with its lowest 50% of atoms held and Al and Ir outermost. In rev-vdW-DF2 it had the lowest surface energy, by only 1 to 3%, of 8 endings of 5 low-index faces that aren't polar, each in its smallest cell, at chemical potentials midway between those of the film's equilibria with its two neighbouring solids. In rev-vdW-DF2's tests of this slab with Cl, CO and an adatom, a finer k-mesh than the energies' moved an energy of adsorption by up to 0.04 eV (2.2%), a wider cell (where the site was the same) by 0.02 eV (1.0%), and more held layers by 0.08 eV (4.1%), where the percentages are of those energies' mean size.", "method": "Plane-wave PAW DFT. rev-vdW-DF2 made the structures and vibrations, from starts that learned potentials proposed, and r²SCAN+rVV10, optB88-vdW and RPBE are single points on those structures. optB88-vdW is close kin to rev-vdW-DF2, so their agreement shows little, and RPBE has no dispersion, so it binds large fragments too weakly. A star marks what is adsorbed. Each fragment is alone in its cell on a clean face, where a film that grows is crowded and rough. Energies are electronic, with no zero-point energy unless they say so. The slab is Al32Ir32, with its lowest 32 atoms held, in a cell of 1.02 nm² by 25 Å, with a dipole correction. Its k-mesh is 2×2 shifted for structures and 3×3 for energies, which are extrapolated from a Gaussian smearing of 0.2 eV. Each energy had a search for lower electronic states. rev-vdW-DF2's also tested for a magnet, and the other methods have spin only where it found one. Free molecules and solids were relaxed in rev-vdW-DF2 too, in cells and meshes of their own, and each method has one cutoff for them and the slab. Atoms count as bonded within 1.22 times the sum of their covalent radii plus 0.1 Å, and hollows of different stacking aren't told apart. Wavenumbers are with the slab held still, so by the reduced mass the stretch of a bond to one of its atoms is too low, by up to about half where that atom is much the lighter.", "search": "The learned potential PET-MAD relaxed 112 starts, which were made by docking it at random sites. It then tried 96 changes to the lowest. Another learned potential relaxed 144 more starts. DFT relaxed 5 of the proposed structures.", "known_errors": ["Against 9 binding energies of H, O and small molecules on Ru, Rh and Ir, derived from measurements, the mean absolute error was 0.33 eV (29% of the mean size) in rev-vdW-DF2, 0.49 (43%) in r²SCAN+rVV10, 0.33 (29%) in optB88-vdW and 0.29 (25%) in RPBE. In rev-vdW-DF2, all of them were too strong. RPBE's error is mostly that of NH₃ and two alkanes, which it binds too weakly or not at all. In rev-vdW-DF2, 7 differences between them of over 0.2 eV (0.61 on average) were 25% off, and 100% had the right sign. So rev-vdW-DF2 missed our pass mark (0.2 eV and 25%, with differences under 50% off and 85% right in sign). Trends between faces are barely tested. No measured case had a halogen, a precursor or a large ligand, or was on Mo or a compound.", "In all 26 whole reactions that were checked against tabulated enthalpies (of metal halides, carbonyls and RuO₄), all four methods put the way from the gaseous precursor to the film too far uphill, by a mean 1.6 to 1.9 eV a molecule (47% to 57% of the mean size). Their spread doesn't show this error, and how it's shared among the steps is unknown.", "A random 75 early fragments were searched again, about three times as hard and from another seed. In rev-vdW-DF2 that found a state over 0.1 eV lower (3% of a mean formation energy) in 6 of them, by at most 0.8 eV. The larger ones among them had had about 50 to 65 starts on PET-MAD, where later ones have 112."], "first_starts_that_became_something_else_on_PET-MAD": {"Al(acac)* + Cl*": 4, "Al(CH3C(O)CC(CH3)O)Cl* + H*": 2, "AlH(CH3C(O)CC(CH3)O)Cl*": 1}, "formation_energy_eV": {"reaction": "Al(solid) + 5 CH4(g) + 2 H2O(g) + HCl(g) → Al(acac)Cl* + 9 H2(g)", "rev-vdW-DF2": 0.03, "r²SCAN+rVV10": 0.27, "optB88-vdW": -0.28, "RPBE": 3.02, "range": "3.30 eV, 367% of their mean size (0.55 eV without RPBE)", "signs": "differ"}, "in_rev-vdW-DF2": {"bonded": "Al to 2 Al and 1 Ir; C to 1 Ir (×3); O to 1 Al (×2)", "bonds_to_the_slab_Å": {"Al1–Ir(s)": [2.48], "Al1–Al(s)": [2.74, 2.91], "C6–Ir(s)": [2.24], "O7–Al(s)": [1.95], "C8–Ir(s)": [2.23], "C10–Ir(s)": [2.22], "O15–Al(s)": [1.86]}, "own_bonds_Å": {"C2–C6": 1.51, "Al1–O7": 1.86, "C6–O7": 1.42, "C6–C8": 1.43, "C8–C10": 1.49, "C10–C11": 1.52, "Al1–O15": 1.86, "C10–O15": 1.46, "Al1–Cl16": 2.12}, "bader_charge_e": -0.5, "bader_charges_e": {"Al1": 2.32, "C2": 0.04, "C6": 0.38, "O7": -1.41, "C8": -0.08, "C10": 0.31, "C11": 0.04, "O15": -1.41, "Cl16": -0.82}, "work_function_eV": {"clean": 5.22, "with_it": 5.02}, "d_band_centre_of_the_bonded_atoms_when_clean_eV": -1.69, "largest_move_of_a_slab_atom_Å": 0.26, "poses_and_their_eV_above_it_on_the_structures_mesh": [["Al to 2 Al and 1 Ir; C to 1 Ir (×3); O to 1 Al (×2)", 0.0], ["Al to 1 Al and 1 Ir; C to 1 Al and 1 Ir; O to 1 Al; C to 1 Ir", 0.13], ["Al to 1 Al and 1 Ir; C to 1 Ir (×2); O to 1 Al", 0.35], ["Al to 1 Al and 1 Ir; C to 1 Al; C to 1 Ir; O to 1 Al; Cl to 1 Ir", 0.36], ["Al to 2 Al and 1 Ir; C to 1 Ir; O to 1 Al (×2)", 0.37]], "structure_Å": "Al1 0.00 0.00 2.04; C2 3.97 -0.51 2.86; H3 3.63 -0.33 3.89; H4 4.73 -1.31 2.88; H5 4.44 0.41 2.48; C6 2.77 -0.90 2.03; O7 1.85 0.18 1.98; C8 2.39 -2.28 1.98; H9 3.13 -2.95 2.44; C10 1.04 -2.90 1.84; C11 0.63 -3.75 3.02; H12 1.35 -4.57 3.18; H13 0.59 -3.13 3.94; H14 -0.36 -4.19 2.86; O15 0.07 -1.82 1.65; Cl16 -0.78 0.39 3.98; Al(s) 0.20 -1.58 -0.19; Al(s) 2.05 0.87 0.17; Ir(s) -0.60 0.89 -0.20; Ir(s) 3.07 -1.66 -0.06; Ir(s) 1.25 -3.99 -0.08"}, "run_times": ["a search for a fragment's poses with the learned potential PET-MAD (80 atoms): 770 s on 16 vCPUs (Intel Xeon).", "relaxations with a learned potential, and not DFT (80 atoms): 28 s on one shared H100.", "rev-vdW-DF2 relaxation of a slab, 6 runs (64 to 80 atoms): 18 to 337 s each on 16 vCPUs (AMD EPYC, Intel Xeon).", "rev-vdW-DF2 single point on a slab, with a search for lower electronic states, 3 runs (64 to 80 atoms): 13 to 173 s each on 16 vCPUs (AMD EPYC).", "r²SCAN+rVV10 single point on a slab, with a search for lower electronic states, 2 runs (64 to 80 atoms): 79 to 110 s each on 16 vCPUs (AMD EPYC).", "optB88-vdW single point on a slab, with a search for lower electronic states, 2 runs (64 to 80 atoms): 30 to 35 s each on 16 vCPUs (AMD EPYC).", "RPBE single point on a slab, with a search for lower electronic states, 2 runs (64 to 80 atoms): 19 to 40 s each on 16 vCPUs (AMD EPYC, Intel Xeon).", "rev-vdW-DF2 force constants of an adsorbate by finite differences in the DFT code, 3 runs (80 atoms): 276 to 379 s each on 16 vCPUs (AMD EPYC)."]}